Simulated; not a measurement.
{"material": "amorphous Zr₈₇Y₁₃ oxide", "family": "amorphous high-κ oxides", "design": {"base": "Zr", "second": "Y", "second_percent": 13, "third": null, "third_percent": 0, "fourth": null, "fourth_percent": 0, "nitrogen": 0}, "nominal_atomic_percent": {"O": 65.93, "Y": 4.43, "Zr": 29.64}, "method": "One cell of this glass, which learned potentials quenched from the melt and DFT then relaxed. One cell's values scatter about the glass's. Springs kept the hot anions from pairing. So fast a quench leaves more disorder than a real glass has, and the composition may really crystallise or unmix. VASP then calculated the cells in r²SCAN+rVV10 at one k-point, without spin. A cell counts as relaxed if no force is over 0.15 eV/Å. A learned potential proposes how the ions follow a strain or a field, and directions in which it slides are pinned. That can leave one cell's modulus a fifth too high. The moduli are Voigt's averages, an upper bound. Neighbours are counted within 1.32 times the cation's usual distance to its three nearest anions, and their means are over the cations. The mean bond length averages each kind of bond's median. The formation energy is from the elements' crystals and molecules, whose runs had their own cutoff and k-meshes, with no correction. The electrons' responses are plain r²SCAN's. The spectrum is of independent electrons on a finer mesh, with the empty bands raised by HSE06's shift. Tauc's line is fitted where α is 30,000 to 200,000 per cm, and no gap is given where it ends well below the cells' lowest transitions. The index is at 633 nm, from ε∞ in a finite field, with that spectrum's dispersion.", "check_against_measurements": {"summary": "Against measurements on dense films and bulk glasses of oxides and oxynitrides, this method's mean error, and its root-mean-square error in a change, were: density 1% low and 5% (45 cases); Young's modulus 18% low and 21% (29 cases); index 1% high and 3% (34 cases); dielectric constant κ 3% low and 37% (76 cases); Tauc gap 13% low and 23% (31 cases, and 1 with no value). Over amorphous materials of all sorts, they were 1% high and 2% for 50 bond lengths, and 1% high and 13% for 53 coordination numbers. No formation energy or thermal conductivity was compared.", "properties": {"density": {"bar": "met", "least_change_taken_as_resolved": "12%"}, "Young's modulus": {"bar": "missed, with an error in a change of 21% (23% among films), against a bar of 11% and 64% for predicting no change", "least_change_taken_as_resolved": "26%"}, "refractive index": {"bar": "missed, with an error in a change of 4.1% among films, against a bar of 3.5% and 19% for predicting no change", "least_change_taken_as_resolved": "7%"}, "dielectric constant κ": {"bar": "missed, with an error in a change of 37% (45% among films), against a bar of 15% and 90% for predicting no change", "least_change_taken_as_resolved": "57%"}, "Tauc gap": {"bar": "missed, with an error in a change of 23%, against a bar of 9% and 39% for predicting no change", "least_change_taken_as_resolved": "26%"}, "mean bond length": {"bar": "missed, with an error in a change of 2.7% among films, against a bar of 2% and 22% for predicting no change", "least_change_taken_as_resolved": "4%"}, "mean coordination number": {"bar": "missed, with an error in a change of 13% (15% among films), against a bar of 10% and 69% for predicting no change", "least_change_taken_as_resolved": "17%"}}}, "known_limit": "In the comparison with measurements, five of nine films with much La or Zr had a calculated κ of 1.6 to 1.8 times the measured one, though two of LaLuO₃ had a third too little. So a rise in κ that comes from adding either may not be real.", "atoms_in_the_cell": {"O": 66, "Y": 4, "Zr": 30}, "density_g_per_cm3": 5.6, "youngs_modulus_gpa": 148.487, "mean_coordination": 6.5, "mean_bond_length_angstrom": 2.153, "formation_energy_ev_per_atom": -3.699, "static_dielectric_constant": 25.56, "refractive_index": 2.197, "tauc_gap_ev": 5.043, "bulk_modulus_gpa": 145.409, "shear_modulus_gpa": 55.831, "electronic_dielectric_constant": 4.66, "hse06_gap_between_levels_at_gamma_ev": 5.09, "failures": [], "structure_from_the_learned_potential": {"cubic_cell_side_angstrom": 10.721, "positions_angstrom": {"O": [[7.858, 6.074, 6.967], [2.928, 8.13, 3.522], [8.133, 6.147, 0.169], [8.626, 3.794, 1.687], [7.472, 2.109, 3.534], [8.788, 0.953, 5.315], [2.301, 10.569, 4.765], [3.614, 5.502, 4.608], [3.326, 0.268, 2.202], [10.195, 10.284, 3.817], [10.109, 7.559, 7.515], [8.0, 8.752, 1.253], [5.562, 9.483, 0.543], [9.583, 3.601, 4.125], [2.911, 3.242, 9.056], [2.92, 0.617, 9.911], [5.272, 2.816, 6.798], [0.834, 10.535, 1.527], [5.246, 0.018, 8.98], [5.558, 8.469, 7.183], [8.758, 6.062, 3.6], [4.809, 1.432, 4.695], [0.063, 1.959, 7.535], [0.62, 10.146, 6.85], [3.384, 0.742, 7.09], [7.749, 0.148, 9.789], [7.52, 3.766, 5.629], [2.787, 2.939, 3.716], [4.826, 7.795, 9.505], [8.219, 8.247, 5.331], [5.61, 3.24, 9.357], [8.677, 2.636, 10.256], [10.471, 7.772, 10.153], [7.614, 7.999, 9.092], [0.879, 5.485, 4.582], [5.192, 5.685, 7.099], [0.45, 8.156, 4.948], [5.857, 0.046, 2.684], [6.113, 2.125, 1.047], [0.022, 5.045, 9.643], [0.517, 2.222, 10.208], [10.498, 10.356, 9.788], [8.06, 2.303, 7.521], [3.217, 8.134, 6.369], [10.328, 4.62, 6.967], [3.423, 2.762, 1.065], [0.319, 2.38, 2.088], [3.044, 8.581, 0.975], [3.406, 5.543, 1.426], [6.368, 4.829, 1.879], [0.417, 2.039, 4.819], [5.302, 3.706, 3.702], [5.623, 7.371, 1.991], [2.285, 3.214, 6.482], [8.903, 0.45, 1.625], [0.75, 4.914, 1.71], [2.126, 5.959, 7.038], [7.947, 4.651, 9.009], [6.389, 0.038, 6.451], [5.619, 5.518, 10.307], [8.871, 10.216, 7.589], [2.723, 5.738, 9.501], [5.562, 8.641, 4.304], [2.359, 8.488, 8.924], [0.296, 8.105, 2.025], [6.343, 6.076, 4.286]], "Y": [[7.563, 7.79, 3.192], [9.769, 6.346, 5.532], [1.554, 6.758, 0.692], [4.395, 9.961, 5.734]], "Zr": [[1.355, 9.543, 3.247], [0.968, 3.826, 3.484], [9.049, 6.394, 9.009], [3.928, 4.391, 10.487], [6.715, 4.216, 7.554], [7.013, 0.319, 0.963], [9.581, 2.919, 6.168], [9.946, 9.323, 0.832], [9.459, 1.489, 3.312], [9.631, 9.701, 5.731], [0.446, 8.943, 8.504], [6.484, 7.381, 0.024], [3.811, 9.489, 10.085], [1.886, 1.372, 0.756], [6.413, 7.122, 6.015], [6.744, 1.719, 5.477], [3.911, 3.548, 5.294], [4.682, 1.846, 2.629], [9.406, 1.283, 9.003], [7.138, 4.009, 0.147], [3.741, 7.013, 7.973], [4.563, 9.153, 2.449], [6.959, 9.804, 8.202], [2.184, 6.981, 5.08], [1.606, 1.128, 6.202], [1.422, 4.428, 8.099], [10.289, 3.694, 0.513], [4.286, 1.756, 8.556], [7.639, 4.333, 3.48], [4.781, 5.642, 2.892]]}}, "structure_relaxed_by_dft": {"cubic_cell_side_angstrom": 10.715, "positions_angstrom": {"O": [[7.836, 6.071, 6.956], [2.93, 8.116, 3.52], [8.127, 6.148, 0.177], [8.618, 3.793, 1.695], [7.457, 2.104, 3.528], [8.79, 0.956, 5.314], [2.303, 10.556, 4.766], [3.607, 5.49, 4.607], [3.319, 0.261, 2.217], [10.197, 10.276, 3.805], [10.095, 7.549, 7.503], [7.985, 8.774, 1.249], [5.55, 9.479, 0.548], [9.58, 3.596, 4.12], [2.911, 3.244, 9.055], [2.921, 0.625, 9.91], [5.283, 2.812, 6.8], [0.839, 10.535, 1.514], [5.238, 0.011, 8.973], [5.548, 8.461, 7.18], [8.756, 6.057, 3.595], [4.814, 1.431, 4.703], [0.072, 1.958, 7.537], [0.62, 10.139, 6.842], [3.387, 0.763, 7.078], [7.744, 0.145, 9.784], [7.529, 3.755, 5.627], [2.792, 2.911, 3.724], [4.817, 7.787, 9.504], [8.208, 8.243, 5.321], [5.604, 3.234, 9.352], [8.676, 2.632, 10.26], [10.46, 7.779, 10.146], [7.603, 7.984, 9.077], [0.869, 5.479, 4.584], [5.174, 5.681, 7.078], [0.445, 8.149, 4.953], [5.857, 0.04, 2.692], [6.114, 2.12, 1.047], [0.017, 5.062, 9.648], [0.531, 2.253, 10.201], [10.5, 10.364, 9.778], [8.064, 2.303, 7.528], [3.215, 8.136, 6.359], [10.31, 4.622, 6.968], [3.431, 2.762, 1.067], [0.313, 2.38, 2.089], [3.034, 8.572, 0.981], [3.409, 5.551, 1.424], [6.352, 4.822, 1.869], [0.422, 2.042, 4.815], [5.293, 3.705, 3.696], [5.632, 7.365, 1.988], [2.276, 3.229, 6.471], [8.906, 0.455, 1.626], [0.762, 4.906, 1.715], [2.119, 5.958, 7.028], [7.94, 4.642, 9.012], [6.402, 0.027, 6.445], [5.617, 5.515, 10.284], [8.875, 10.191, 7.587], [2.713, 5.742, 9.495], [5.552, 8.618, 4.306], [2.362, 8.503, 8.904], [0.295, 8.108, 2.024], [6.352, 6.062, 4.272]], "Y": [[7.575, 7.787, 3.181], [9.759, 6.341, 5.528], [1.546, 6.751, 0.694], [4.391, 9.96, 5.739]], "Zr": [[1.374, 9.544, 3.231], [0.974, 3.816, 3.496], [9.043, 6.381, 9.001], [3.924, 4.4, 10.485], [6.712, 4.229, 7.547], [7.011, 0.302, 0.972], [9.578, 2.916, 6.168], [9.942, 9.329, 0.826], [9.455, 1.493, 3.309], [9.627, 9.688, 5.715], [0.439, 8.937, 8.492], [6.476, 7.369, 0.017], [3.805, 9.487, 10.08], [1.884, 1.386, 0.757], [6.395, 7.123, 5.994], [6.747, 1.713, 5.478], [3.914, 3.536, 5.303], [4.686, 1.843, 2.635], [9.396, 1.286, 8.995], [7.125, 3.984, 0.15], [3.735, 7.012, 7.966], [4.563, 9.139, 2.446], [6.959, 9.788, 8.197], [2.181, 6.973, 5.079], [1.606, 1.123, 6.199], [1.417, 4.423, 8.098], [10.278, 3.708, 0.516], [4.293, 1.76, 8.564], [7.625, 4.326, 3.478], [4.778, 5.643, 2.9]]}}, "run_times": ["melt and quench on the learned potential PET-MAD-S 1.6 (with VASP's single points, to correct its pressure), 5 runs (97 to 102 atoms): 5,125 to 13,948 s each on 4 vCPUs (AMD EPYC).", "r²SCAN+rVV10 relaxation in VASP, 6 runs (97 to 102 atoms): 294 to 1,083 s each on 16 vCPUs (AMD EPYC, Intel Xeon).", "r²SCAN response to a field in VASP, 4 runs (97 to 102 atoms): 1,829 to 2,748 s each on 16 vCPUs (AMD EPYC).", "r²SCAN+rVV10 force constants in VASP, 4 runs (97 to 102 atoms): 424 to 775 s each on 16 vCPUs (AMD EPYC, Intel Xeon).", "r²SCAN+rVV10 elastic constants in VASP, 6 runs (97 to 102 atoms): 683 to 948 s each on 16 vCPUs (AMD EPYC, Intel Xeon).", "HSE06 levels in VASP, 4 runs (97 to 102 atoms): 215 to 305 s each on 16 vCPUs (AMD EPYC, Intel Xeon).", "r²SCAN optical spectrum in VASP, 4 runs (97 to 102 atoms): 515 to 1,334 s each on 16 vCPUs (AMD EPYC, Intel Xeon).", "melt and quench on the learned potential PET-MAD-S 1.6 (100 atoms): 7,322 s on 4 vCPUs (AMD EPYC)."]}